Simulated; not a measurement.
{"formula": "Ag2CdSiSe4", "space_group": "I-42m", "property": "vacancy", "of": {"defect": "Se vacancy", "charge": 0}, "method": {"name": "r²SCAN+rVV10 supercell, relaxed in a fixed cell", "program": "dft", "known_error": "In 25 pure metals the vacancy's energy was 0.3 eV from the measured one on average and up to 1.1 eV off, and five vacancies other than O's in compounds with a gap were 0.2 to 1.1 eV too low; no alloy or metallic compound was checked, and of magnetic compounds only two oxides, whose O vacancies were 0.3 and 0.9 eV too high."}, "notes": ["It is in a supercell of 64 atoms that repeats every 11.6 Å.", "In the compound the chemical potential of Se is at most its element's, and wherever it is lower, the vacancy costs less by as much.", "Only the neutral defect was calculated, though in a crystal with a gap a charged one may cost less.", "The remaining notes are on the crystal's structure and ground state.", "Another structure of this formula, one from our own calculations in space group I-4, lies 12 meV per atom below the crystal.", "r²SCAN+rVV10 puts Cu's and Ag's filled d levels too high, so such a compound's gap is typically 0.6 to 1.1 eV too narrow, and can close."], "values": {"formation_energy_with_its_atom_put_in_its_element_eV": 2.06, "the_same_with_no_atom_moved_eV": 3.45, "element_as": "trigonal Se (space group P3_121)", "change_of_net_moment_muB": 0.0}, "structure": {"cell": {"a": 5.805, "c": 12.01}, "sites": [["Ag", "4d", 0, 0.5, 0.25], ["Cd", "2a", 0, 0, 0], ["Si", "2b", 0, 0, 0.5], ["Se", "8i", 0.2217, 0.2217, 0.3846]], "relaxed_in": "r²SCAN+rVV10", "starting_structure": "a calculated one, made by putting other elements into a structure from the Materials Project or the Crystallography Open Database and relaxing it with the learned potential PET-OMat"}, "ground_state": {"method": "r²SCAN+rVV10", "program": "dft", "energy_above_hull_meV_per_atom": 30, "magnetic_order": "none"}, "notes_on_the_results": {"notes": ["Relaxing moves the nearest atoms: 1 Si by 0.30 Å inwards; 2 Ag by 1.23 Å inwards; 1 Cd by 0.06 Å outwards. The distances that shorten by 0.4 Å or more, to under 3.6 Å, are 1 Ag–Ag from 4.10 to 2.65 Å, 2 Ag–Si from 4.18 to 2.68 Å and 2 Ag–Cd from 4.18 to 3.14 Å.", "The crystal's gap in r²SCAN+rVV10 is 0.78 eV, and the vacancy leaves no level deep in it, and no free electrons or holes. Its filled levels lie in the valence band or near it, so any electrons that it frees lie that low, which doesn't rule out a deep donor.", "A learned potential (PET-OMat) gave DFT its first guess. It also pushed the atoms around this vacancy to look for other minima, and the lowest that it reached in that way led DFT to a higher form. From the undistorted crystal, DFT reached the same energy. Also relaxed: the same site from a pushed guess, 0.19 eV higher (its largest move is Se's 1.88 Å and its shortest new contact is Cd–Si at 2.65 Å)."]}, "run_times": {"this_property": ["The learned potential PET-OMat, relaxations of a supercell with a vacancy (63 atoms, 1 defect position): 79 s on 16 vCPUs (AMD EPYC).", "r²SCAN+rVV10 relaxation in a fixed cell, 4 runs (9 k-points): from 73 s (63 atoms, 7 steps) to 3.3 min (63 atoms, 15 steps) on 16 vCPUs (Intel Xeon), summing to 8.9 min.", "r²SCAN+rVV10 single point, 8 runs (63 atoms): from 32 s (9 k-points) to 2.6 min (9 k-points, spin-polarised) on 16 vCPUs (Intel Xeon), summing to 15 min.", "r²SCAN+rVV10 single point (8 atoms, 72 k-points): 7 s on 4 vCPUs (AMD EPYC 9R45).", "Together these used 6.7 vCPU-hours.", "Its runs, timed or not, include those on the perfect crystal, but not any shared ones behind its element's energy."]}}